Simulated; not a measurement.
{"formula": "BaCoSn", "space_group": "P4/nmm", "property": "Mössbauer parameters", "of": {"nucleus": "119Sn"}, "method": {"name": "r²SCAN+rVV10", "program": "dft", "known_error": "In our tests its isomer shifts missed 27 measured ones by 0.12 mm/s on average, and its splittings were typically a quarter off, and too large for tin(II)."}, "notes": ["The parameters are for atoms at rest. Velocities are for the γ ray of 23.87 keV. The splitting has the sign of eQVzz, for the excited level's tabulated quadrupole moment Q of −132 mb (Stone, IAEA, INDC(NDS)-0833, 2021).", "The hyperfine field rests on the calculated magnetic order, leaves out its orbital and dipolar parts, and isn't given as a value. At Sb in Pd₂MnSb it was 15% too large (Phys. Rev. C 13, OSTI 7362589).", "The isomer shift is against CaSnO₃ or SnO₂, from the density at the nucleus by a straight line that is fitted to the measured shifts of 27 sites. How well it ranks similar crystals hasn't been tested.", "Spin–orbit coupling is left out, which can move the gradients at and beside Sn. In our tests it moved some heavy elements' by next to nothing, and Bi's in Bi₂Se₃ by over half.", "The gradients are those of the magnetic state, whose order, uneven filling of the orbitals or slight distortion can give a site a gradient or an asymmetry that the structure's symmetry forbids.", "The remaining notes are on the crystal's structure and ground state.", "r²SCAN+rVV10 can give a metal moments that are too large, or that the real one lacks, and can choose the wrong order."], "caution": "The crystal's structure or ground state is in some doubt; see the notes after the results.", "values": {"sites": {"Sn": {"isomer_shift_mm_per_s": 1.81, "quadrupole_splitting_mm_per_s": -0.23, "Vzz_1e21_V_per_m2": 2.58, "asymmetry": 0.59, "Vzz_axis": "at 86° to its shortest bond (to Co)", "contact_hyperfine_field_T": null}}}, "structure": {"origin_choice": 2, "cell": {"a": 4.726, "c": 7.525}, "sites": [["Ba", "2c", 0.25, 0.25, 0.3215], ["Co", "2a", 0.75, 0.25, 0], ["Sn", "2c", 0.25, 0.25, 0.8357]], "relaxed_in": "r²SCAN+rVV10", "starting_structure": "a guess, made by putting other elements into a known structure and scaling its cell"}, "ground_state": {"method": "r²SCAN+rVV10", "program": "dft", "energy_above_hull_meV_per_atom": 304, "magnetic_order": "antiferromagnetic"}, "notes_on_the_results": {"notes": ["At Sn the calculation gives a contact hyperfine field of size 0.9 T.", "By Löwdin's projections, Sn's valence shell holds 1.41 s and 3.22 p electrons, of which the p orbital along the axis of Vzz holds 1.07 electrons, and the two across it 1.07 each on average. These counts move charge from anions to cations, so they compare only between sites with like neighbours, and to about 0.03 electron. In our tests an imbalance of under 0.2 electron followed the gradient poorly. In a few test crystals an s electron was worth about +3.6 mm/s of shift, and a p electron −0.4.", "The remaining notes are on the crystal's structure and ground state.", "The crystal's relaxation moved far from the starting structure.", "The crystal's strongest bonds, judged by their lengths, formed layers before its relaxation, and now form a three-dimensional network.", "In its magnetic order, a distortion strains the crystal by up to 0.5% and shifts atoms by up to 0.09 Å, which is averaged out in the structure that is given."]}, "run_times": {"this_property": ["r²SCAN+rVV10 single point with electric field gradients, 2 runs (12 atoms, spin-polarised): 97 s (256 k-points) and 3.1 min (588 k-points) on 16 vCPUs (AMD EPYC).", "r²SCAN+rVV10 single point (12 atoms, 256 k-points, spin-polarised): 2.0 min on 16 vCPUs (AMD EPYC).", "Together these used 1.8 vCPU-hours."]}}